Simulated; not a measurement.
{"formula": "LiZnP", "space_group": "F-43m", "property": "an insulator's band gap by Slater's half-occupation idea, a semilocal stand-in for GW", "method": {"name": "the DFT-1/2 method, starting from the crystal as relaxed in r²SCAN", "program": "VASP 6.6.1; Quantum ESPRESSO 7.5 for the free atoms' tabulated potentials", "run_in": "PBEsol-1/2", "in_general": "Ferreira, Marques and Teles's method (2008) adds to PBEsol the change in an atom's potential on losing half an electron, cut off to give the widest gap. It is self-consistent, without spin–orbit coupling. Against Tran and Blaha's measured gaps (2017), ours average 0.3 eV too wide for 32 semiconductors (at worst 1.0), and too narrow for five wide-gap oxides (0.5), seven wide-gap halides (1.0), and copper(I) oxide and halides (0.9). Quantum ESPRESSO's atomic code gives that change in the potential, and VASP the levels. Our own scripts trim the change, add it to the PAW data, choose the shells and radii, and find the band edges.", "caveats": ["Its base functional and its rule for d shells were kept here partly because the alternatives overshot measured gaps further, and this crystal may have been among those compared."]}, "caution": "Some of these results are doubtful; see the notes after them.", "structure": {"cell": {"a": 5.705}, "sites": [["Li", "4a", 0, 0, 0], ["Zn", "4b", 0.5, 0.5, 0.5], ["P", "4c", 0.25, 0.25, 0.25]], "relaxed_in": "r²SCAN", "starting_structure": "a measured one from the Crystallography Open Database"}, "values": {"band_gap_in_PBEsol-1/2_in_eV": 2.55, "excess_of_the_least_direct_gap_over_the_band_gap_in_PBEsol-1/2_in_eV": 0.13}, "notes_on_the_results": {"notes": ["Band gap in PBEsol-1/2, by VASP, on the structure that r²SCAN gave: 2.55 eV, indirect, from Γ to X. The least direct gap is 2.69 eV, at Γ.", "In plain PBEsol, the valence top's projection on the atoms' orbitals is 79% P p and 16% Zn d. Half an electron was taken from P 3p.", "The radius was scanned on a coarser k-mesh, where plain PBEsol gives a gap of 1.15 eV. With P 3p's potential cut off at 1.69, 1.98 and 2.31 Å, the gap is 2.38, 2.54 and 2.38 eV, so 1.98 Å was taken.", "With the correction, Zn 3d holds 20% of the top on that mesh, short of the quarter from which a shell is corrected. Correcting it too would give 2.71 eV there, in place of 2.54. That threshold is only a convention, and a like crystal may fall on its other side.", "With the correction, the projection is 75% P p and 20% Zn d at the valence top, and 30% Zn p, 26% P s, 20% Zn d and 19% P d at the conduction bottom.", "Band gap in r²SCAN itself, by our DFT code in the ground state: 1.58 eV, indirect, from Γ to X."]}, "run_times": {"this_calculation": ["VASP, PBEsol-1/2 ground state and band-edge search, with the coarser runs that choose the correction (3 atoms, 6×6×6 k-mesh): 33 s on 16 vCPUs (AMD EPYC)."]}}